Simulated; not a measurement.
{"material": "amorphous Sc₂O₃", "defect": "interstitial H", "method": "These results are calculated by density functional theory, in the hybrid HSE06 unless a key names another functional. The film is modelled by 6 periodic cells, with no surface, which were chosen from 11 for a low energy and a wide gap. First the learned potential PET-MAD-S 1.6 quenched them from the melt at about 300 K/ps, with springs to keep hot anions from pairing. r²SCAN then aged each by keeping whichever of over 100 local disturbances lowered it, and r²SCAN+rVV10 relaxed it to zero stress. Plain r²SCAN then relaxed its atoms once more. Each site is a random hollow of a cell. The film only relaxes about the defect, and isn't melted or annealed with it, so an impurity that was there during growth may be bonded otherwise. The search can move the defect by a bond or more, and to another place at each charge. Our plane-wave PAW DFT code relaxed each charge at fixed volume and spin, first in r²SCAN (500 eV) from distorted starts and from the neighbouring charges' structures, and then in HSE06 (450 eV) from the best of those, at Γ. Spin–orbit coupling and zero-point motion are left out. Charged cells have Kumagai and Oba's correction, and vertical levels that of Gake et al., both in our own code, with the film's dielectric constants from perturbation theory in r²SCAN, at Γ in one to three of its cells.", "known_error": "In our tests, mostly on vacancies, H and main-group guests in oxides and nitrides, a site's thermodynamic level in HSE06 moved by 0.05 eV in VASP at the same structures (root mean square), by 0.2 in a cell four times as large, and by 0.2 with 60% more starts, which moved a mean of six sites by 0.1. Most hardly moved, and a few by 1 eV or more. Those starts moved HSE06's vertical levels by 0.4 eV, and formation energies in both HSE06 and r²SCAN by 0.2, apart from two sites in Si₃N₄. Where we compared them, HSE06's gaps of such cells lay from about 1.5 eV under measured ones (SiO₂ and AlN) to about 1 over (Nb₂O₅), so whether a level near an edge is in a real film's gap isn't settled.", "check_against_measurements": "In HSE06, eleven vertical levels in amorphous oxides were 0.9 eV from measured absorption, photoemission and detrapping energies (root mean square), which misses our bar of 0.6, though an absorption also has the attraction that these leave out. The error in a change was 1.2 eV, against 2.1 for predicting none. HSE06's thermodynamic levels in two silicate glasses failed against redox potentials in melts: under 80% of pairs were in order, and changes were worse than predicting none. A melt compensates each charge and these cells don't, and the errors follow the defect's charge, by about 1 eV for each unit.", "definitions": "A level is the Fermi level at which two relaxed charges are equal in energy, whatever barrier lies between them. A vertical level keeps the atoms of its first charge, and has no attraction between electron and hole. Each method's edges are its own highest filled and lowest empty levels of the same cell with nothing added. They can be tail states, and they and the film's own traps can lie on the miscoordinated atoms that a fast quench leaves. U is the level at which a charge gains an electron less that at which it loses one. It is given only at sites where every carrier is on or beside the defect, so its mean needn't be the difference of the mean levels. A carrier counts as spread if under about half of it lies in a sphere of 15 atoms' volume. So small a cell can't hold a shallow, hydrogen-like state. A state with no unpaired electron is spin-restricted. Each method has its own state of each charge, which is the lowest that it found, except that one with a spread carrier has to be 0.7 eV lower to count, and one with a carrier trapped elsewhere 0.5 eV. Charges that weren't tried can be lower, as the film itself can trap further carriers. A bond is any contact within 0.45 Å of the covalent radii's sum that no third atom bridges at over 80°. Formation energies have the Fermi level at the method's own valence edge, and exchange atoms with H₂ molecules. They leave out what the glass itself gained, where undoing the defect shows a gain. An atom's spin or share is that in its Voronoi cell.", "charges_tried": ["+1", "0", "−1"], "site": "5 of 6", "place_angstrom": [0.07, 5.31, 3.8], "the_host_cells_atoms_by_number_of_bonds_in_r2scan": {"O": {"3": 8, "4": 53, "5": 2}, "Sc": {"5": 11, "6": 26, "7": 5}}, "structure_before_relaxing_made_from_the_r2scan_host": {"lattice_angstrom": [[10.518, -0.123, 0.108], [-0.118, 10.982, 0.083], [0.105, 0.084, 10.846]], "positions_angstrom": {"O1": [6.5, -0.03, 3.46], "O2": [6.84, 2.67, 5.05], "O3": [3.23, 4.29, 2.77], "O4": [3.95, -0.95, 3.33], "O5": [5.04, 7.86, 0.3], "O6": [5.99, 0.11, 6.39], "O7": [1.18, 1.28, 5.27], "O8": [9.23, 2.09, 10.16], "O9": [8.89, 8.97, 6.63], "O10": [5.4, 5.91, -1.46], "O11": [10.9, 10.58, 10.19], "O12": [6.25, -0.32, 0.74], "O13": [9.0, -0.37, 1.39], "O14": [6.27, 8.39, 5.98], "O15": [8.16, 3.49, 7.5], "O16": [5.26, 9.25, 8.31], "O17": [3.16, 1.71, 8.37], "O18": [5.86, 2.42, 2.44], "O19": [6.55, 3.13, 10.33], "O20": [8.63, 0.66, 7.03], "O21": [10.67, 5.75, 2.15], "O22": [0.53, 10.8, 7.45], "O23": [5.48, 3.18, 7.77], "O24": [0.5, 2.74, 8.07], "O25": [7.52, 6.22, 3.82], "O26": [0.6, 2.98, 2.21], "O27": [2.74, 4.35, 7.74], "O28": [1.46, 2.12, 10.8], "O29": [7.48, 7.95, 8.78], "O30": [11.72, 0.1, 1.99], "O31": [9.42, 0.78, 4.06], "O32": [5.35, 4.83, 4.64], "O33": [3.49, 9.95, 0.95], "O34": [5.79, 8.33, 3.07], "O35": [3.35, 1.62, 3.09], "O36": [3.02, 10.1, 9.26], "O37": [5.55, 5.5, 1.45], "O38": [8.7, 8.67, 3.5], "O39": [9.23, 3.96, 4.58], "O40": [8.34, 5.58, 9.3], "O41": [8.46, 2.61, 1.83], "O42": [0.13, 5.57, 7.64], "O43": [3.38, 10.1, 5.92], "O44": [1.27, 3.91, 5.24], "O45": [11.55, 6.57, 4.77], "O46": [8.19, 5.34, 1.13], "O47": [3.52, 7.18, 3.81], "O48": [-0.1, 8.02, 9.47], "O49": [8.73, 6.26, 6.18], "O50": [6.28, 5.56, 6.9], "O51": [2.6, 6.85, 1.38], "O52": [7.87, 8.06, 0.92], "O53": [2.52, 6.78, 9.68], "O54": [5.7, 11.73, 9.17], "O55": [8.25, 10.55, 9.48], "O56": [1.39, 8.05, 7.1], "O57": [3.48, 4.03, 10.62], "O58": [3.83, 2.79, 5.69], "O59": [3.76, 6.68, 6.73], "O60": [0.93, 9.63, 4.45], "O61": [-0.04, 8.36, 1.3], "O62": [3.76, 12.43, 0.53], "O63": [0.44, 4.79, 10.35], "Sc64": [4.93, 9.73, 10.27], "Sc65": [2.27, 8.16, 5.33], "Sc66": [4.77, 0.51, 2.03], "Sc67": [1.0, 6.9, 11.03], "Sc68": [4.08, 6.03, 10.86], "Sc69": [-0.15, 9.83, 2.69], "Sc70": [2.46, 0.13, 4.19], "Sc71": [1.27, 9.39, 8.56], "Sc72": [10.0, 0.84, 8.66], "Sc73": [1.88, 3.52, 9.44], "Sc74": [7.03, 6.83, 10.56], "Sc75": [2.06, 2.59, 6.62], "Sc76": [2.07, 5.88, 3.12], "Sc77": [4.53, 3.13, 3.89], "Sc78": [4.14, 10.96, 7.67], "Sc79": [3.9, 8.4, 2.1], "Sc80": [8.91, 6.89, 2.31], "Sc81": [9.2, 7.08, 8.05], "Sc82": [5.51, 6.31, 3.33], "Sc83": [9.27, 9.21, -0.13], "Sc84": [2.1, 6.3, 7.84], "Sc85": [7.44, 4.71, 5.33], "Sc86": [7.19, 9.55, 2.24], "Sc87": [7.39, 1.07, 10.39], "Sc88": [6.74, 4.52, 8.58], "Sc89": [9.63, 4.0, 8.81], "Sc90": [10.09, -0.31, 5.8], "Sc91": [7.99, 7.82, 5.19], "Sc92": [4.67, 2.43, 9.55], "Sc93": [5.48, 7.33, 7.62], "Sc94": [4.44, 4.57, 6.56], "Sc95": [2.24, 11.23, 10.89], "Sc96": [7.3, 9.84, 7.71], "Sc97": [10.63, 2.53, 4.25], "Sc98": [6.94, 1.9, 6.86], "Sc99": [2.62, 2.8, 1.51], "Sc100": [7.62, 1.66, 3.51], "Sc101": [6.74, 3.82, 1.28], "Sc102": [9.84, 4.16, 1.33], "Sc103": [5.27, 9.84, 4.9], "Sc104": [-0.06, 5.33, 5.59], "Sc105": [-0.33, 1.41, 0.99], "H106": [0.07, 5.31, 3.8]}}, "gap_in_hse06_ev": 5.32, "gap_in_r2scan_ev": 4.04, "levels": [{"charges": "+1/0", "above_valence_edge_in_hse06_ev": 5.25, "below_conduction_edge_in_hse06_ev": 0.07, "above_valence_edge_in_r2scan_ev": 3.78}, {"charges": "0/−1", "above_valence_edge_in_hse06_ev": 2.28, "below_conduction_edge_in_hse06_ev": 3.05, "above_valence_edge_in_r2scan_ev": 1.95}, {"charges": "+1/−1", "above_valence_edge_in_hse06_ev": 3.76, "below_conduction_edge_in_hse06_ev": 1.56, "above_valence_edge_in_r2scan_ev": 2.87}], "vertical_levels": [{"from_charge": "0", "to_charge": "+1", "above_valence_edge_in_hse06_ev": 2.69, "below_conduction_edge_in_hse06_ev": 2.64}, {"from_charge": "0", "to_charge": "−1", "above_valence_edge_in_hse06_ev": 5.42, "below_conduction_edge_in_hse06_ev": -0.1, "notes_on_hse06": ["Here it lies within the conduction band."]}, {"from_charge": "−1", "to_charge": "0", "above_valence_edge_in_hse06_ev": 0.12, "below_conduction_edge_in_hse06_ev": 5.2}], "u_by_charge_in_hse06_ev": {"0": -2.97}, "states_in_hse06": [{"charge": "+1", "unpaired_electrons": 0, "carriers": "on or beside the defect", "lowest_of_the_charges_tried_at_fermi_levels": "below 3.76 eV", "formation_energy_in_hse06_ev": -3.38, "formation_energy_in_r2scan_ev": -2.55, "correction_included_in_hse06_ev": 0.11, "bonds_of_the_added_H": "O at 0.99 Å", "other_minima": [{"uncorrected_energy_over_this_in_hse06_ev": 0.11, "unpaired_electrons": 0}], "unpaired_electrons_tried_in_either_method": [0], "starts": {"HSE06": 2, "r²SCAN": 26}, "largest_force_ev_per_angstrom": 0.035, "relaxed_positions_of_atoms_that_moved_over_0.15_angstrom": {"O7": [1.19, 1.46, 5.26], "O17": [3.29, 1.51, 8.25], "O22": [0.6, 10.94, 7.41], "O44": [1.41, 4.22, 4.78], "O45": [11.45, 6.73, 4.73], "O53": [2.44, 6.37, 9.72], "O58": [3.58, 2.99, 5.56], "O59": [3.86, 6.57, 6.83], "O63": [0.31, 4.82, 10.42], "Sc65": [2.2, 8.27, 5.25], "Sc73": [1.86, 3.82, 9.56], "Sc75": [2.14, 2.38, 6.9], "Sc78": [4.23, 10.82, 7.68], "H106": [2.3, 3.81, 4.94]}}, {"charge": "0", "unpaired_electrons": 1, "carriers": "on or beside the defect", "formation_energy_in_hse06_ev": 1.87, "formation_energy_in_r2scan_ev": 1.23, "bonds_of_the_added_H": "O at 0.98 Å", "atoms_with_most_spin": [{"atom": "Sc94", "spin": 0.28, "from_the_added_atom_angstrom": 2.7, "bonds": "O at 2.07, O at 2.08, O at 2.09, O at 2.13, O at 2.13 Å"}, {"atom": "H106", "spin": 0.23}, {"atom": "Sc77", "spin": 0.23, "from_the_added_atom_angstrom": 2.5, "bonds": "O at 2.00, O at 2.02, O at 2.03, O at 2.05, O at 2.68 Å"}], "other_minima": [{"uncorrected_energy_over_this_in_hse06_ev": -0.47, "unpaired_electrons": 1, "carriers": "some trapped elsewhere in the film"}, {"uncorrected_energy_over_this_in_hse06_ev": -0.33, "unpaired_electrons": 1, "carriers": "some trapped elsewhere in the film"}], "unpaired_electrons_tried_in_either_method": [1], "starts": {"HSE06": 3, "r²SCAN": 29}, "largest_force_ev_per_angstrom": 0.031, "relaxed_positions_of_atoms_that_moved_over_0.15_angstrom": {"O17": [2.97, 1.81, 8.73], "O43": [3.51, 9.73, 5.95], "O58": [3.63, 1.31, 6.07], "Sc70": [2.63, 0.17, 4.48], "Sc75": [1.95, 2.5, 6.72], "Sc77": [4.51, 3.24, 3.8], "Sc78": [4.21, 10.83, 7.59], "Sc95": [2.25, 11.34, 10.75], "H106": [4.22, 2.08, 6.02]}}, {"charge": "−1", "unpaired_electrons": 0, "lowest_of_the_charges_tried_at_fermi_levels": "above 3.76 eV", "formation_energy_in_hse06_ev": 4.15, "formation_energy_in_r2scan_ev": 3.19, "correction_included_in_hse06_ev": 0.05, "bonds_of_the_added_H": "Sc at 1.86, Sc at 1.91, Sc at 2.00 Å", "unpaired_electrons_tried_in_either_method": [0], "starts": {"HSE06": 2, "r²SCAN": 24}, "largest_force_ev_per_angstrom": 0.01, "relaxed_positions_of_atoms_that_moved_over_0.15_angstrom": {"O17": [3.09, 1.85, 8.52], "O30": [11.65, 0.07, 1.85], "O43": [3.48, 9.77, 5.97], "O54": [5.79, 11.88, 9.02], "O58": [3.72, 1.42, 5.77], "Sc70": [2.64, 0.22, 4.5], "Sc77": [4.49, 2.97, 4.11], "Sc78": [4.15, 11.04, 7.48], "Sc94": [4.44, 4.82, 6.6], "H106": [3.42, 3.72, 5.51]}}]}